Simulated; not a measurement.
{"formula": "La3Rh2", "space_group": "P-3m1", "property": "orbital make-up of the electronic states", "method": {"name": "r²SCAN, with Löwdin's projections of the states", "program": "our DFT code", "known_error": "In our tests on 61 crystals, our DFT code and VASP agreed within 0.05 eV on a centre and 1 point on a share nine times in ten, but another choice of orbitals often changes a share by 10 to 60% of itself, and typically moves a centre by 0.1 eV, or by 0.3 for an early metal's d and 0.7 for a metal's p."}, "notes": ["Our DFT code projects the states on free atoms' orbitals, made orthogonal by Löwdin's method, and our own script averages over energy, so counts and shares are approximate.", "A shell's centre is the mean energy of the middle 80% of its filled states, over all its element's atoms, and its marks are the means around their 10% and 90% points. Its count includes its share of the bonds, so a formally empty shell has one too.", "Energies are from the Fermi level, and states are counted down to −12 eV, or −17 for La 5d. A shell may have gaps between its marks, so its centre is a mean and needn't be a level. Weight in a distant band can pull a mark far out, and the centre too.", "Densities of states are of both spins, and are converged to about 5%, except beside narrow peaks and in dips. Those at the Fermi level are averaged over about 0.1 eV, so beside a steep edge they take in its tail.", "The rest of the states lies in shells that aren't named, such as most elements' outer s, or in no orbital, as between the atoms. Most metals' empty p shells aren't projected on, so their neighbours' counts and shares take in part of that weight.", "The d shell of La is wide enough to take in part of the neighbours' states, so its weight in the filled states and at the Fermi level can be too high.", "The f shell of La is empty in the free atom, so its count is mixed in from other states, and its weight in the filled states and at the Fermi level depends much on the projection."], "values": {"filled_shells": {"La 5d": {"electrons_per_atom": 2.1, "centre_eV": -1.99, "lower_mark_eV": -3.3, "upper_mark_eV": -0.3}, "La 4f": {"electrons_per_atom": 0.2, "centre_eV": -2.15, "lower_mark_eV": -3.0, "upper_mark_eV": -0.4}, "Rh 4d": {"electrons_per_atom": 8.4, "centre_eV": -2.57, "lower_mark_eV": -3.2, "upper_mark_eV": -2.0}}, "states_at_the_fermi_level_per_eV_per_atom": 0.78, "mean_states_per_eV_per_atom_in_ranges_from_the_fermi_level": {"−1.5 to 0 eV": 0.52, "−0.3 to 0 eV": 0.64, "0 to 0.3 eV": 0.66, "0 to 1.5 eV": 1.11}, "shares_at_the_fermi_level_percent": {"La 5d": 66, "Rh 4d": 7, "La 4f": 6, "the rest": 21}, "states_at_the_fermi_level_per_eV_per_atom_of_its_element": {"La 5d": 0.86, "La 4f": 0.074, "Rh 4d": 0.14}}, "structure": {"cell": {"a": 4.245, "c": 9.364}, "sites": [["La", "1a", 0, 0, 0], ["La", "2d", "1/3", "2/3", 0.3317], ["Rh", "2d", "1/3", "2/3", 0.8121]], "relaxed_in": "r²SCAN", "starting_structure": "a calculated one from the Alexandria database"}, "ground_state": {"method": "r²SCAN", "program": "our DFT code", "energy_above_hull_meV_per_atom": 40, "magnetic_order": "none"}, "notes_on_the_results": {"notes": ["Within 1.5 eV of the Fermi level the density of states, per eV and atom and averaged over about 0.1 eV, is highest (1.86) at +1.45 eV. Within 1.5 eV of the Fermi level it is lowest (0.19) at −0.35 eV.", "The remaining notes are on the crystal's structure and ground state.", "Another structure of this formula, one from the Materials Project in space group R-3, lies 23 meV per atom below the crystal."]}, "run_times": {"this_property": ["Our DFT code, r²SCAN single point with density of states (5 atoms, 400 k-points, 2,268-point k-mesh for the density of states): 64 s on 4 vCPUs (Intel Xeon)."]}}